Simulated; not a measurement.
{"formula": "Mn(OH)F", "space_group": "R3m", "property": "refractive index and optical absorption", "method": {"name": "r²SCAN+U+rVV10 by independent particles, moved to HSE06's gap, without excitons, local fields, phonons or spin–orbit coupling", "program": "dft", "known_error": "We have no test on magnets, and in our tests on 54 other crystals with direct gaps over 1.2 eV, it missed the refractive index measured below the gap by 3% on average."}, "notes": ["In a magnet one shift for all transitions is crude, and those within an ion's own shell, which colour many such crystals, are missing. Its magnetic order, with its orbitals, has less symmetry than the given structure, and so adds to any difference between polarisations. Domains, or warmth, would average that part out. Local fields would lower the index and the absorption most for light polarised perpendicular to its layers. In our tests on four layered semiconductors, that index less the one within the layers was 0.2 to 0.6 too high, so a large birefringence may be half the real one, and a small one many times too small or of the wrong sign.", "The onsets share the error of HSE06's gap. We have no test on such salts of divalent manganese, and in our tests on ten ionic halides without moments, to which it gave 4 to 6 eV, HSE06 was 1.1 to 2.6 eV narrower than the measured band gap.", "The remaining notes are on the crystal's structure and ground state.", "In our tests on oxides of divalent Mn or Ni, the gap in r²SCAN with a U was mostly too narrow, by up to 1.8 eV.", "r²SCAN+U+rVV10 can choose the wrong magnetic order, or give one to a crystal that really has none."], "caution": "The crystal's structure or ground state is in some doubt; see the notes after the results.", "values": {"refractive_index_at_long_wavelengths": 1.57, "electronic_permittivity": 2.46, "refractive_index_at_589_nm": 1.58, "refractive_index_at_589_nm_by_polarisation": {"across c": 1.59, "along c": 1.56}, "birefringence_at_long_wavelengths": 0.024, "birefringence_at_589_nm": 0.029, "abbe_number": 51, "onset_of_direct_absorption_at_1_per_μm_eV": 4.59, "onset_above_band_gap_eV": 0.57, "onset_of_direct_absorption_at_10_per_μm_eV": 6.34, "direct_absorption_at_589_nm_per_μm": 0, "efficiency_of_an_ideal_solar_cell_0.5_μm_thick_by_direct_absorption_percent": 0.0}, "structure": {"cell": {"a": 3.293, "c": 14.315}, "sites": [["Mn", "3a", 0, 0, 0], ["O", "3a", 0, 0, 0.3977], ["H", "3a", 0, 0, 0.4659], ["F", "3a", 0, 0, 0.5851]], "relaxed_in": "r²SCAN+U+rVV10 (U = 1.7 eV on Mn)", "starting_structure": "a calculated one from the Alexandria database"}, "ground_state": {"method": "r²SCAN+U+rVV10", "program": "dft", "energy_above_hull_meV_per_atom": 25, "magnetic_order": "antiferromagnetic"}, "notes_on_the_results": {"notes": ["Every transition is moved up by 1.22 eV, which makes the least direct gap 4.04 eV, as in HSE06. That is also its band gap, to within 0.02 eV.", "The transition across r²SCAN+U+rVV10's least direct gap is weak: its Kane energy 2|p|²/m is 0.06 eV, as a mean over polarisations (0.09 across c and 0.00 along c). No transition at that point up to 3.0 eV higher has a mean Kane energy of 1 eV.", "Direct absorption that is under 1 per μm, but can still matter in a thick piece, begins at the least direct gap of 4.04 eV.", "Some polarisation reaches 1 per μm at 4.41 eV, and at 5.23 eV all of them do, a spread of 0.81 eV. By axis, it is first reached at 4.43 eV across c and 5.22 eV along c.", "Up to 11 eV, the mean ε₂, smoothed by 0.1 eV, has peaks of 0.94 at 6.7 eV and 2.9 at 10.8 eV.", "The remaining notes are on the crystal's structure and ground state.", "The crystal's relaxation began in space group Cm with 4 atoms in the primitive cell, and ended within 0.03 Å of the higher symmetry of space group R3m.", "The crystal lies 25 meV per atom above another structure of this formula, one from our own calculations in space group Pmn2_1.", "In its magnetic order, a distortion shifts atoms by up to 0.01 Å, which is averaged out in the structure that is given."]}, "run_times": {"this_property": ["HSE06 single point with band energies (16 atoms, 48 k-points, bands at 5 k-points, spin-polarised): 3.8 min on 16 vCPUs (Intel Xeon).", "r²SCAN+U+rVV10 single point with independent-particle optics (16 atoms, 216 k-points, 121 bands, k·p interpolation between the k-points, spin-polarised): 3.1 min on 16 vCPUs (Intel Xeon).", "r²SCAN+U+rVV10 single point with independent-particle optics (16 atoms, 216 k-points, 1 k-point for the optics, 44 empty bands, spin-polarised): 87 s on 16 vCPUs (Intel Xeon).", "Together these used 2.2 vCPU-hours."]}}